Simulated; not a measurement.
{"formula": "Cs2Gd2SeS3", "space_group": "P3m1", "property": "Mössbauer parameters", "of": {"nucleus": "155Gd"}, "method": {"name": "r²SCAN+rVV10", "program": "dft", "known_error": "In our tests its isomer shifts missed 17 measured ones by 0.02 mm/s on average, of a range of 0.7."}, "notes": ["The parameters are for atoms at rest. Velocities are for the γ ray of 86.5 keV. The coupling is eQVzz, for the ground level's tabulated quadrupole moment Q of +1270 mb (Stone, IAEA, INDC(NDS)-0833, 2021). A site's number counts its element's sites in the structure's order.", "The isomer shift is against a source in SmPd₃, from the density at the nucleus by a straight line that is fitted to the measured shifts of 17 sites. Thirteen of those sites are in closely related silicides, and none is in an oxide. In our tests on three metals, Vzz was 0.4 to 1.6 times the measured one.", "Spin–orbit coupling is left out, which can move the gradients at and beside Gd. In our tests it moved some heavy elements' by next to nothing, and Bi's in Bi₂Se₃ by over half.", "The gradients are those of the magnetic state, whose order, uneven filling of the orbitals or slight distortion can give a site a gradient or an asymmetry that the structure's symmetry forbids.", "The remaining notes are on the crystal's structure and ground state.", "The gap in r²SCAN+rVV10 is typically 20 to 30% too narrow, by our tests.", "r²SCAN+rVV10 can choose the wrong magnetic order, or give one to a crystal that really has none."], "values": {"sites": {"Gd1": {"isomer_shift_mm_per_s": 0.52, "quadrupole_coupling_mm_per_s": 2.78, "Vzz_1e21_V_per_m2": 6.32, "asymmetry": 0.01, "Vzz_axis": "along c"}, "Gd2": {"isomer_shift_mm_per_s": 0.51, "quadrupole_coupling_mm_per_s": 1.68, "Vzz_1e21_V_per_m2": 3.83, "asymmetry": 0.01, "Vzz_axis": "along c"}}, "mean_isomer_shift_mm_per_s": 0.52}, "structure": {"cell": {"a": 4.14, "c": 16.174}, "sites": [["Cs", "1a", 0, 0, 0], ["Cs", "1b", "1/3", "2/3", 0.4927], ["Gd", "1c", "2/3", "1/3", 0.2462], ["Gd", "1c", "2/3", "1/3", 0.7539], ["Se", "1a", 0, 0, 0.6534], ["S", "1a", 0, 0, 0.3366], ["S", "1b", "1/3", "2/3", 0.1554], ["S", "1b", "1/3", "2/3", 0.8437]], "relaxed_in": "r²SCAN+rVV10", "starting_structure": "a calculated one from the Open Quantum Materials Database"}, "ground_state": {"method": "r²SCAN+rVV10", "program": "dft", "energy_above_hull_meV_per_atom": 3, "magnetic_order": "antiferromagnetic"}, "notes_on_the_results": {"notes": ["No hyperfine field is given, since in our tests at Eu and Gd its contact part was 3 to 8 times the whole measured field."]}, "run_times": {"this_property": ["r²SCAN+rVV10 single point with electric field gradients (16 atoms, 144 k-points, spin-polarised): 91 s on 16 vCPUs (Intel Xeon)."]}}